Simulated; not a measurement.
{"material": "amorphous Al₆₄Sr₂₇Si₉ oxide", "nominal_atomic_percent": {"Al": 26.56, "O": 58.51, "Si": 3.73, "Sr": 11.2}, "how_its_cells_were_made": "The learned potential PET-MAD-S 1.6 cooled 6 melts of about 98 atoms (starting temperature 3200 to 4000 K) at 71 to 87 K/ps, with its pressure corrected to DFT's, to 45% of their starting temperature, and then to 300 K in a few ps. VASP, in r²SCAN+rVV10 without spin, then relaxed each glass's atoms and volume at 0 K. Springs kept the hot anions from pairing. So fast a quench leaves more disorder than a real glass has, and the composition may really crystallise or unmix.", "cell": "Number 4 of 6. One cell's values scatter about the glass's.", "atoms_in_the_cell": {"Al": 26, "O": 58, "Si": 4, "Sr": 11}, "structure": {"method": "A learned potential's quench, last relaxed in r²SCAN+rVV10 by our DFT code.", "cubic_cell_side_angstrom": 11.004, "positions_angstrom": {"Al": [[8.39, 5.86, 2.3], [5.77, 6.78, 3.65], [3.22, 5.56, 2.26], [0.53, 0.93, 9.46], [9.45, 5.2, 5.97], [0.42, 3.79, 8.32], [2.14, 5.15, 9.5], [2.8, 8.04, 0.95], [8.79, 5.6, 8.39], [1.64, 3.32, 2.94], [0.29, 2.98, 0.49], [5.73, 0.15, 6.14], [5.96, 8.98, 1.37], [8.17, 1.4, 5.03], [3.65, 3.43, 0.44], [3.32, 1.06, 4.59], [5.5, 8.37, 9.4], [6.01, 0.57, 2.98], [8.3, 4.16, 0.15], [6.9, 7.17, 6.58], [6.13, 2.08, 0.37], [8.18, 7.53, 10.65], [9.36, 9.37, 9.11], [3.15, 9.29, 6.42], [6.01, 3.93, 2.47], [9.5, 3.21, 3.2]], "O": [[9.46, 7.1, 2.82], [2.18, 0.64, 9.06], [4.68, 1.65, 5.73], [6.23, 0.74, 7.75], [10.27, 6.74, 6.0], [8.52, 6.02, 0.51], [2.11, 3.15, 1.18], [5.76, 6.74, 5.37], [6.25, 2.11, 2.17], [7.65, 9.81, 8.92], [7.93, 5.7, 6.82], [0.55, 1.25, 0.19], [6.55, 3.78, 0.38], [7.18, 2.66, 5.83], [6.77, 0.25, 4.63], [10.19, 8.94, 7.62], [10.43, 9.15, 5.04], [10.09, 10.96, 9.33], [2.39, 9.07, 7.96], [6.21, 7.36, 8.17], [4.87, 9.68, 6.24], [1.69, 8.44, 2.23], [1.51, 6.75, 9.18], [4.29, 0.38, 3.28], [2.0, 4.98, 3.4], [9.63, 4.19, 4.63], [7.04, 1.08, 10.22], [2.0, 4.35, 7.85], [9.52, 2.89, 10.98], [2.67, 7.88, 5.5], [5.05, 3.96, 6.91], [9.3, 8.88, 10.92], [8.12, 8.31, 5.98], [4.46, 1.96, 10.92], [8.51, 4.11, 2.08], [0.08, 2.12, 8.22], [8.93, 7.16, 9.12], [3.6, 4.32, 9.95], [9.15, 0.81, 6.26], [6.31, 8.27, 2.94], [4.23, 9.02, 1.19], [4.1, 6.66, 3.24], [6.7, 5.6, 2.78], [6.5, 8.02, 10.92], [10.04, 4.59, 7.59], [1.96, 8.82, 10.58], [6.75, 10.53, 1.75], [2.56, 6.29, 0.8], [8.88, 1.59, 3.44], [2.56, 10.75, 5.5], [5.2, 10.11, 9.62], [11.0, 3.18, 2.31], [2.19, 2.25, 4.14], [7.98, 4.45, 9.37], [3.96, 7.53, 9.51], [5.38, 3.77, 4.21], [4.39, 4.31, 1.77], [0.68, 4.23, 10.11]], "Si": [[9.75, 8.28, 6.22], [2.44, 8.08, 9.2], [5.64, 3.12, 5.66], [6.52, 10.92, 9.14]], "Sr": [[5.67, 5.14, 9.06], [3.49, 5.61, 5.62], [9.19, 0.48, 0.65], [0.29, 10.97, 6.55], [2.91, 0.09, 0.27], [3.66, 9.05, 3.65], [8.42, 9.26, 3.68], [0.07, 7.2, 0.51], [3.58, 2.26, 8.19], [8.6, 2.11, 8.18], [0.69, 7.22, 4.05]]}}, "density": {"method": "The volume that VASP's r²SCAN+rVV10 gave after the learned potential's quench.", "known_error": "It was 4% from the measured density (root mean square) in 45 oxide glasses and dense films.", "g_per_cm3": 3.37}, "thermal_conductivity": {"method": "Calculated by the harmonic theory of Allen and Feldman, in r²SCAN+rVV10 without spin, by our plane-wave PAW DFT code. That relaxed the cell's atoms again at its volume, to 0.003 eV/Å, and found its force constants by perturbation theory, at 500 eV and Γ. They were interpolated to 4×4×4 wavevectors, with the long-ranged forces of the Born charges. A mode's diffusivity sums its couplings to the others by the heat flux, and we gave that sum's delta function a Gaussian's standard deviation of 1.3 meV, which is four spacings of the lower half of the modes. The modes have Bose–Einstein statistics, and the structure is frozen at every temperature. Anharmonicity, the long free paths of sound waves, any electrons' heat and a film's interfaces are left out.", "known_error": "It usually reads low, and it failed its check on films. For about 55 bulk oxide glasses at room temperature, it gave a median 0.8 of the measured value, and 0.65 to 1.1 for eight in ten. About a quarter of those were measured as diffusivities, which we multiplied by our own heat capacities. For 19 oxide and nitride films the median was 0.8 too, but that range was 0.5 to 1.6, and it predicted the changes between one laboratory's films no better than assuming none. In–Zn and In–Ga–Zn oxides read 0.45 to 0.75, and no oxide of Hf or Zr could be checked. Other temperatures are nearly unchecked, and the cold values can be much lower still, as Si₃N₄'s was at 100 K.", "cautions": ["Some of these results are doubtful; see the notes after them."], "at_300_k_w_per_m_k": 0.88, "along_x_y_and_z_at_300_k_w_per_m_k": [0.827, 0.921, 0.891], "by_temperature_w_per_m_k": {"100 K": 0.429, "150 K": 0.604, "200 K": 0.728, "250 K": 0.816, "300 K": 0.88, "400 K": 0.962, "500 K": 1.01, "600 K": 1.04}, "notes_on_the_results": {"cautions": ["In this cell, some interpolated modes away from Γ are imaginary, and are left out."]}}, "dielectric_response": {"method": "Perturbation theory in r²SCAN+rVV10 by our DFT code, on a shifted 2×2×2 mesh, with the ions' part from the harmonic modes at Γ. One soft mode can dominate that part in a cell.", "known_error": "These weren't themselves checked against measurements. In 356 oxide cells both constants were a median 2% above those of a method in VASP, whose static constant erred by about 25% against measured oxides. That one was 1.6 to 1.8 times too high for five of nine films with much La or Zr, and only 0.4 to 0.6 of the four highest measured constants, those of Nb₂O₅, SrTa₂O₆, LaLuO₃ and a bismuth borate.", "electronic_dielectric_constant": 2.74, "static_dielectric_constant": 8.99, "mean_born_charges_e": {"Al": 2.59, "O": -1.82, "Si": 2.99, "Sr": 2.42}}, "run_times": ["r²SCAN+rVV10 relaxation, perturbation theory with a field and Allen–Feldman sums in our DFT code (99 atoms): 438 s on 16 vCPUs (AMD EPYC)."]}